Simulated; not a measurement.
{"formula": "La2YCu", "space_group": "P4mm", "property": "electric field gradients and quadrupole couplings", "method": {"name": "r²SCAN", "program": "dft", "known_error": "These runs use the DFT code's usual PAW data, as the ground state did."}, "notes": ["The gradients are for atoms at rest. Vzz is the tensor's principal value of largest size. A coupling is the size of eQVzz/h, for the isotope's tabulated quadrupole moment Q (Stone, IAEA, INDC(NDS)-0833, 2021). A site's number counts its element's sites in the structure's order.", "The gradients are those of the magnetic state, whose order, uneven filling of the orbitals or slight distortion can give a site a gradient or an asymmetry that the structure's symmetry forbids. Where it makes a site's atoms differ, the largest is given. An NQR line leaves out the hyperfine field of that order, which would split it."], "caution": "Some of these results are doubtful; see the notes after them.", "values": {"sites": {"La1": {"Vzz_1e21_V_per_m2": -1.56, "asymmetry": 0.0, "isotope": "139La", "quadrupole_coupling_size_MHz": 7.79, "highest_NQR_line_MHz": 1.67}, "La2": {"Vzz_1e21_V_per_m2": -2.52, "asymmetry": 0.0, "isotope": "139La", "quadrupole_coupling_size_MHz": 12.6, "highest_NQR_line_MHz": 2.69}, "Y": {"Vzz_1e21_V_per_m2": 4.03, "asymmetry": 0.0}, "Cu": {"Vzz_1e21_V_per_m2": -1.19, "asymmetry": 0.0, "Vzz_axis": "along c", "isotope": "63Cu", "quadrupole_coupling_size_MHz": 6.36, "highest_NQR_line_MHz": 3.18}}}, "structure": {"cell": {"a": 3.627, "c": 8.912}, "sites": [["La", "1a", 0, 0, 0], ["La", "1b", 0.5, 0.5, 0.312], ["Y", "1a", 0, 0, 0.6104], ["Cu", "1b", 0.5, 0.5, 0.782]], "relaxed_in": "r²SCAN", "starting_structure": "a calculated one from the Alexandria database"}, "ground_state": {"method": "r²SCAN", "program": "dft", "energy_above_hull_meV_per_atom": null, "magnetic_order": "antiferromagnetic"}, "notes_on_the_results": {"notes": ["At La1, La2 and Y, a coarser mesh of k-points may change the gradient by up to a quarter, or by 0.04 × 10²¹ V/m² where it is small.", "The remaining notes are on the crystal's structure and ground state.", "Only some starts reach its moments, and DFT often gives such a metal moments that the real one lacks, so this one's may not be real.", "Against the structure on which the magnetic orders were first compared, the lowest one's relaxation strains the crystal by up to 2.6% and shifts atoms by up to 0.08 Å.", "We don't give the energy above the hull, which is in doubt."]}, "run_times": {"this_property": ["r²SCAN single point with electric field gradients (8 atoms, 1,734 k-points, spin-polarised): 3.7 min on 16 vCPUs (Intel Xeon).", "r²SCAN single point with electric field gradients on a coarser k-mesh as a check (8 atoms, 784 k-points, spin-polarised): 6.2 min on 4 vCPUs (Intel Xeon).", "Together these used 84 vCPU-minutes."]}}